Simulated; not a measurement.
{"formula": "C14H11FN2OS", "space_group": "P-1", "property": "relaxed structure and formation energy", "method": {"name": "r²SCAN+rVV10", "program": "dft", "known_error": "On molecular and organic crystals with hydrogen in our tests, none with a Hubbard U, it put 14 formation energies 0.1 eV per atom below their measured enthalpies, and made volumes 5% too small, on average. Its competing phases and elements may have used any of our builds. Put on one zero, their energies agreed within 0.13 meV per atom in nine of ten, but about one magnetic run in fifty ended in another state."}, "notes": ["The hull is built from a list of measured and predicted phases of these elements, in the same method. Most of those were relaxed by a learned potential and then loosely by DFT, which in a few left the potential's cell as it was.", "The formation energy leaves out zero-point energy, which matters with so much hydrogen, and in our tests those of compounds rich in N–H bonds lay 0.06 to 0.19 eV per atom below their measured enthalpies.", "The cohesive energy is relative to free atoms, and not to free molecules.", "An organic compound can lie far above the hull and still keep, since its bonds change only over high barriers.", "The groups are judged by their atoms' distances, and leave out bonds to metals.", "A label such as C1 counts that element's sites, in the structure's order.", "The formation energy is relative to graphite, H₂ molecules, O₂ molecules, N₂ molecules, orthorhombic S₈ and F₂ molecules.", "Our list of phases has no other structure of this formula, so none was compared.", "In a crystal of molecules, the gap in r²SCAN+rVV10 was typically 35 to 45% narrower than by G₀W₀ in our tests."], "caution": "Some of these results are doubtful; see the notes after them.", "structure": {"cell": {"a": 5.309, "b": 9.757, "c": 12.192, "alpha": 87.42, "beta": 92.7, "gamma": 94.33}, "sites": [["C", "2i", 0.0133, 0.2392, 0.3807], ["C", "2i", 0.0314, 0.0273, 0.6962], ["C", "2i", 0.0651, 0.7324, -0.0042], ["C", "2i", 0.0631, 0.3984, 0.8413], ["C", "2i", 0.1078, 0.3586, 0.9514], ["C", "2i", 0.1555, 0.6525, 0.2157], ["C", "2i", 0.1583, 0.0666, 0.2668], ["C", "2i", 0.1726, 0.8574, 0.5842], ["C", "2i", 0.1825, 0.1996, 0.3059], ["C", "2i", 0.2, 0.99, 0.6208], ["C", "2i", 0.2839, 0.7834, 0.0521], ["C", "2i", 0.3277, 0.743, 0.1618], ["C", "2i", 0.3374, 0.4952, 0.6941], ["C", "2i", 0.3866, 0.2957, 0.2621], ["H", "2i", 0.0199, 0.3423, 0.4106], ["H", "2i", 0.0281, 0.7638, 0.9106], ["H", "2i", 0.0472, 0.1314, 0.7244], ["H", "2i", 0.1902, 0.6228, 0.3012], ["H", "2i", 0.2787, 0.3979, 0.9951], ["H", "2i", 0.2898, 0.0381, 0.2081], ["H", "2i", 0.3203, 0.5728, 0.8415], ["H", "2i", 0.3482, 0.0622, 0.5903], ["H", "2i", 0.4209, 0.8522, 0.01], ["H", "2i", 0.4213, 0.399, 0.4079], ["H", "2i", 0.4984, 0.7809, 0.2066], ["O", "2i", 0.4666, 0.282, 0.1704], ["N", "2i", 0.2409, 0.4958, 0.7935], ["N", "2i", 0.4807, 0.3988, 0.3294], ["S", "2i", 0.2634, 0.3785, 0.5995], ["F", "2i", 0.3348, 0.8196, 0.5112]], "relaxed_in": "r²SCAN+rVV10", "before_relaxation": {"source": "a measured one from the Crystallography Open Database", "space_group": "P-1", "cell": {"a": 5.651, "b": 10.063, "c": 12.017, "alpha": 90.77, "beta": 91.03, "gamma": 98.63}, "sites": [["C", "2i", 0.0088, 0.2344, 0.3738], ["C", "2i", 0.0328, 0.0318, 0.695], ["C", "2i", 0.0588, 0.7381, 0.0077], ["C", "2i", 0.0697, 0.4048, 0.841], ["C", "2i", 0.1148, 0.3546, 0.9441], ["C", "2i", 0.1457, 0.6359, 0.2138], ["C", "2i", 0.1527, 0.0609, 0.2676], ["C", "2i", 0.1739, 0.8611, 0.5915], ["C", "2i", 0.1756, 0.1938, 0.3029], ["C", "2i", 0.1983, 0.993, 0.6244], ["C", "2i", 0.2728, 0.7795, 0.062], ["C", "2i", 0.317, 0.7289, 0.1645], ["C", "2i", 0.3453, 0.5002, 0.696], ["C", "2i", 0.3794, 0.2887, 0.2588], ["H", "2i", 0.02, 0.3236, 0.3973], ["H", "2i", 0.0295, 0.7723, 0.9381], ["H", "2i", 0.0455, 0.1213, 0.7179], ["H", "2i", 0.1761, 0.6015, 0.2832], ["H", "2i", 0.2602, 0.3825, 0.981], ["H", "2i", 0.2624, 0.0341, 0.2185], ["H", "2i", 0.2994, 0.5732, 0.8379], ["H", "2i", 0.3242, 0.055, 0.5994], ["H", "2i", 0.3882, 0.8418, 0.0293], ["H", "2i", 0.4147, 0.3954, 0.3926], ["H", "2i", 0.4626, 0.7571, 0.2012], ["O", "2i", 0.4573, 0.2711, 0.1666], ["N", "2i", 0.249, 0.5043, 0.7962], ["N", "2i", 0.4741, 0.3943, 0.3273], ["S", "2i", 0.2719, 0.3794, 0.601], ["F", "2i", 0.3369, 0.8218, 0.5219]]}}, "values": {"formation_energy_eV_per_atom": -0.147, "energy_above_hull_meV_per_atom": 234, "cohesive_energy_eV_per_atom": 5.15, "band_gap_eV": 2.48, "gap_is_direct": false, "least_direct_gap_eV": 2.52, "density_g_per_cm3": 1.45, "volume_Å3_per_atom": 10.48, "magnetic_order": "none", "covalent_groups_of_non_metals_per_formula_unit": {"C14H11FN2OS": 1}, "dimensions_of_bonding": 0, "is_polar": false, "nearest_neighbours_Å": {"H–N": 1.02, "C–H": 1.08, "C–O": 1.23, "C–N": 1.34, "C–F": 1.35, "C–C": 1.38, "C–S": 1.67}, "neighbours": {"C1, C2, C3, C5, C6, C7, C10, C11 and C12": "1 H at 1.08 Å and 2 C at 1.38 to 1.40 Å (C–C–C 118 to 121°)", "C4": "2 C at 1.39 Å and 1 N at 1.41 Å", "C8": "1 F at 1.35 Å and 2 C at 1.38 Å", "C9": "3 C (2 at 1.40 and 1 at 1.48 Å)", "C13": "2 N at 1.34 and 1.39 Å (116° apart) and 1 S at 1.67 Å", "C14": "1 O at 1.23 Å, 1 N at 1.38 Å and 1 C at 1.48 Å", "H1, H2, H3, H4, H5, H6, H8, H9 and H11": "1 C at 1.08 Å", "H7": "1 N at 1.03 Å, facing 1 O at 1.75 Å (N–H···O 139°)", "H10": "1 N at 1.02 Å, facing 1 S at 2.51 Å (N–H···S 175°)", "O": "1 C at 1.23 Å", "N1 and N2": "1 H at 1.02 to 1.03 Å and 2 C at 1.34 to 1.41 Å (C–N–C 128°)", "S": "1 C at 1.67 Å", "F": "1 C at 1.35 Å"}, "lowest_mixture_of_other_formulas": [{"formula": "C", "share_of_atoms": 0.458}, {"formula": "NH4F", "space_group": "P-43m", "share_of_atoms": 0.2, "formation_energy_eV_per_atom": -0.962, "structure_is_from": "our own calculations"}, {"formula": "(NH4)2S", "space_group": "Fm-3m", "share_of_atoms": 0.138, "formation_energy_eV_per_atom": -0.377, "structure_is_from": "OQMD"}, {"formula": "H2O", "space_group": "R-3", "share_of_atoms": 0.1, "formation_energy_eV_per_atom": -1.067, "structure_is_from": "the Materials Project"}, {"formula": "(NH4)2S5", "space_group": "P2_1/c", "share_of_atoms": 0.062, "formation_energy_eV_per_atom": -0.3, "structure_is_from": "the Materials Project"}, {"formula": "CH4", "space_group": "I-43m", "share_of_atoms": 0.042, "formation_energy_eV_per_atom": -0.258, "structure_is_from": "the Materials Project"}], "energy_above_that_mixture_meV_per_atom": 234}, "measured": ["Measured at 294 K: a = 5.651 Å, b = 10.063 Å, c = 12.017 Å, α = 90.77°, β = 91.03° and γ = 98.63° (Zhang et al., Acta Crystallographica E, 2006; COD 2209610). The relaxed volume is 7.0% smaller. In the measured cell, the relaxed fractional coordinates put every atom but H within 0.17 Å of its measured place, and every H within 0.34 Å. A measured place of H is often rough, above all where it was found with X-rays, which hardly see H and put it too near the atom that it is bonded to."], "notes_on_the_results": {"notes": ["DFT reaches this structure both by itself and after a learned potential has taken the relaxation's first steps. No distortion of lower symmetry was looked for, except any that an order of spins or orbitals brings, so the crystal may be unstable against one.", "Its volume ends 7% smaller and its cell's a ends 6% shorter than in the measured structure from which it began. The calculation leaves out thermal and zero-point expansion.", "The strongest bonds, judged by their lengths, form separate C₁₄H₁₁ON₂SF groups, and the shortest contact between those is H–F at 2.34 Å. Between atoms other than H it is N–F at 3.01 Å.", "The NH₄F in the mixture lies 11 meV per atom below a measured form, which is in space group P6_3mc (COD 2107259).", "No moments survive from a start with parallel spins.", "The band gap is indirect, from the zone-boundary point k = (0.5, −0.5, 0) to the zone-boundary point k = (0.5, 0, −0.5). The least direct gap lies at the zone-boundary point k = (0.5, 0, −0.5). Here k is in the reciprocal axes of the conventional cell."]}, "run_times": {"relaxation_and_ground_state": ["The learned potential PET-MAD, first guess at the structure, which DFT may not use (60 atoms): 53 s on 4 vCPUs (AMD EPYC).", "r²SCAN+rVV10 single point, 2 runs (60 atoms, 16 k-points, spin-polarised): 11 to 13 s each on 16 vCPUs (AMD EPYC).", "r²SCAN+rVV10 relaxation, 5 runs (60 atoms): from 10 s (16 k-points, 2 steps) to 45 s (16 k-points, 16 steps) on 16 vCPUs, summing to 2.2 min.", "r²SCAN+rVV10 single point with band energies, 3 runs (60 atoms, 16 k-points): from 12 s (bands at 15 k-points) to 20 s (bands at 80 k-points) on 16 vCPUs (AMD EPYC), summing to 47 s.", "Together these used 58 vCPU-minutes."]}}